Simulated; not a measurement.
{"property": "adsorption energy", "adsorbate": "Si2H6", "adsorbate_name": "disilane", "adsorbate_formula": "H6Si2", "surface": "bare Cu(100)", "definition": "The energy of the slab with one adsorbate, less those of the relaxed clean slab and the free adsorbate, so that a negative one means binding. It has no zero-point, thermal or spin–orbit term.", "method": "Plane-wave PAW DFT, with a dipole correction and Gaussian smearing of 0.2 eV, extrapolated to none. r²SCAN+rVV10 relaxed the slabs at a cutoff of 570 eV with a shifted 2×2 mesh, and their energies are single points with a shifted 4×4 mesh. rev-vdW-DF2, vdW-DF2 and RPBE each relaxed the lowest structure and its references again, with no search of its own (so a looser form may be lower in it) and with the slab scaled to its own lattice, at 510 eV (570 for vdW-DF2). The free adsorbate is in a box, at Γ with 0.01 eV of smearing. The DFT code's cutoffs are the middle of a smooth edge, and its single points have its search for lower electronic states. The slab's runs have no spin.", "slab": "The slab was cut from the bulk crystal, with 4 atomic layers. The lowest 2 are held at the bulk's places. Its cell has 64 Cu, and one adsorbate on one side, which is 0.99 per nm².", "search": "The learned potential PET-MAD with D3 and another learned potential proposed poses from 240 starts and 48 further moves. DFT took a few steps in 10 trials, and went on to relax 4. The search was for the whole molecule, and didn't look for its reactions, whose products may lie much lower. Starts were put in contact, so a barrier may lie between the gas and a structure here.", "known_errors": "Against 16 measured energies of NH₃ and small organic molecules on Cu, Ag, Au and Pt, r²SCAN+rVV10 failed our check. It missed them by 0.22 eV on average (31% of their mean), always binding too strongly, and changes between like cases by 0.22 eV (42%). The other methods' errors in the energies were 11% in rev-vdW-DF2, 34% in vdW-DF2 and 55% in RPBE (4 cases). None of those adsorbates had Si. Against the RPA on its own structures, on Cu, Ru, Mo and TiN, r²SCAN+rVV10 bound molecules more strongly by 0.42 eV on average (44%, in 38 cases), and atoms and radicals by 0.45 eV (12%, in 17). rev-vdW-DF2 did so by 21% and 13%. In 70 random cases, two searches that were at least as thorough as this one differed by over 0.05 eV in five (by up to 1.2 eV, or about 50%), and in a sixth only one of them found a minimum with the molecule whole. So a lower structure is missed in a few per cent or more. In 25 cases, 1.3 to 2 times the area moved the energy by 0.02 eV on average (1%), and 0.19 at most. On ten metallic faces two more held layers moved CO's and O's energies by 0.06 eV on average (2%), and by 0.13 at most.", "adsorption_energy_eV": {"r²SCAN+rVV10": -1.24, "rev-vdW-DF2": -0.73, "vdW-DF2": -0.3, "RPBE": 0.2}, "agreement": "The functionals disagree on the sign, which is negative only in r²SCAN+rVV10, rev-vdW-DF2 and vdW-DF2. They span 1.44 eV, or 116% of r²SCAN+rVV10's value.", "lower_product_from_another_start": {"about": "So in r²SCAN+rVV10 the whole adsorbate is at best metastable. The barrier to this wasn't calculated and may be high, and other products may lie lower.", "binding": "It is split into 2 × SiH3 (bonded to the surface's Cu). Within the adsorbate 1 Si–Si bond opened.", "energy_from_the_same_zero_eV": {"r²SCAN+rVV10": -2.4, "rev-vdW-DF2": -1.72, "vdW-DF2": 0.01, "RPBE": -0.69}}, "in_r²SCAN+rVV10": {"geometry": {"about": "A bond here is a distance within 0.4 Å of the sum of two covalent radii, or 0.3 Å with H.", "binding": "2 of its Si are each bonded to 2 Cu of the surface; 4 of its H are each bonded to 1 Cu of the surface.", "bonds_to_the_surface": {"adsorbate Si (which had bonds to 3 H and 1 Si) to surface Cu": {"ang": [2.37, 2.37, 2.37, 2.37], "bond_index_ICOBI": [0.23, 0.23, 0.23, 0.23]}, "adsorbate H (which had bonds to 1 Si) to surface Cu": {"ang": [1.62, 1.62, 1.62, 1.62], "bond_index_ICOBI": [0.13, 0.13, 0.13, 0.13]}}, "height_of_its_lowest_Si_over_the_outermost_Cu_ang": 2.07, "its_most_changed_bonds_free_and_adsorbed_ang": {"Si–H": [[1.485, 1.675], [1.485, 1.675], [1.485, 1.674], [1.485, 1.674]], "Si–Si": [[2.335, 2.326]]}, "largest_move_in_the_slab_but_for_H_ang": {"Cu": 0.13}, "shortest_distance_to_its_periodic_images_ang": 5.97}, "parts_of_the_energy_eV": {"straining_the_slab": 0.14, "straining_the_adsorbate": 2.69, "between_its_periodic_images_without_the_slab": 0.0, "joining_the_two_in_those_shapes": -4.07}, "rVV10's_term_within_the_whole_eV": -0.45, "bader_charges_e": {"warning": "Some basins in these runs were ill defined or lay off the nuclei, so these charges are less sure than usual.", "net_on_the_adsorbate's_atoms": -0.21, "at_its_closest_bonds_before_and_after": {"adsorbate Si (which had bonds to 3 H and 1 Si)": [2.05, 1.64], "adsorbate H (which had bonds to 1 Si)": [-0.68, -0.54], "surface Cu": [-0.02, 0.04]}}, "dipole_of_the_free_adsorbate_debye": 0.0, "work_function_clean_and_covered_eV": [4.66, 4.32], "d_band_centre_of_the_clean_site_from_the_fermi_level_eV": {"Cu": -2.5}, "other_relaxed_structures": [{"binding": "1 of its Si is bonded to 2 Cu of the surface; 3 of its H are each bonded to 1 Cu of the surface; 1 of its Si is bonded to 1 Cu of the surface.", "closest_bonds": ["adsorbate Si (which had bonds to 3 H and 1 Si) to surface Cu, 2.31 Å", "adsorbate Si (which had bonds to 3 H and 1 Si) to surface Cu, 2.34 Å"], "energy_from_the_same_zero_eV": -1.14}], "structure": {"about": "In Å, from the slab's nearest atom, with z along the outward normal.", "cell_ang": [[10.07, 0.0, 0.0], [0.0, 10.07, 0.0], [0.0, 0.0, 26.0]], "adsorbate": ["Si -1.28 0.18 1.99", "H -2.89 -0.05 1.58", "H 0.33 -0.05 1.58", "H -1.28 -0.71 3.18", "Si -1.28 2.50 1.99", "H -2.89 2.74 1.59", "H 0.33 2.74 1.58", "H -1.28 3.39 3.18"], "nearest_atoms_of_the_slab": ["Cu 0.00 0.00 0.00", "Cu -2.57 0.00 0.00", "Cu 0.00 2.68 0.00", "Cu -2.57 2.68 0.00", "Cu -5.07 0.08 -0.10", "Cu 2.50 0.08 -0.10", "Cu 2.50 2.60 -0.10", "Cu -5.07 2.60 -0.10", "Cu -2.54 5.16 -0.13", "Cu -0.03 5.16 -0.13", "Cu -0.03 -2.48 -0.13", "Cu -2.54 -2.48 -0.13", "Cu 2.49 5.12 -0.12", "Cu -5.06 5.12 -0.12", "Cu 2.49 -2.43 -0.12", "Cu -5.06 -2.43 -0.12", "Cu 1.23 3.85 -1.84", "Cu 1.23 -1.17 -1.84", "Cu -3.80 3.85 -1.84", "Cu -3.80 -1.17 -1.84", "Cu -3.78 1.34 -1.81", "Cu 1.21 1.34 -1.81"]}}, "as_the_other_functionals_relaxed_it": {"rev-vdW-DF2": {"lattice_longer_by_percent": 1.3, "bond_from_its_Si_to_Cu_ang": 2.36}, "vdW-DF2": {"lattice_longer_by_percent": 5.4, "binding": "No atom of it is within bonding distance of the surface, and it has no ordinary hydrogen bond.", "distance_from_its_H_to_Cu_ang": 3.0}, "RPBE": {"lattice_longer_by_percent": 3.2, "binding": "1 of its Si is bonded to 2 Cu of the surface; 4 of its H are each bonded to 1 Cu of the surface.", "bond_from_its_Si_to_Cu_ang": 2.39}}, "orbital_levels_from_the_vacuum_eV": {"about": "An empty level within 1.2 eV of the vacuum is left out.", "r²SCAN+rVV10": {"free_adsorbate": {"highest_filled": -7.5}}}, "runs_below": "They are those on the slab with its adsorbate, and any that ran out of memory. The references' had like inputs, and are left out with their warnings. The first steps were stopped after six on purpose, which the DFT code can call a failure.", "run_times": ["relaxations with a learned potential, and not DFT (72 atoms): 29 s on one shared H100.", "search for poses with the learned potential PET-MAD-S 1.6.0 and D3 (72 atoms): 1,285 s on 16 vCPUs (AMD EPYC).", "r²SCAN+rVV10 first steps from several poses in the DFT code, 3 runs (72 atoms): 566 to 1,941 s each on 8 vCPUs (AMD EPYC, Intel Xeon).", "r²SCAN+rVV10 relaxation, 3 runs (72 atoms): 88 to 318 s each on 8 vCPUs (AMD EPYC, Intel Xeon).", "r²SCAN+rVV10 single point, 4 runs (72 atoms): 471 to 710 s each on 16 vCPUs (AMD EPYC, Intel Xeon).", "rev-vdW-DF2 relaxation, 2 runs (72 atoms): 97 to 314 s each on 8 vCPUs (Intel Xeon).", "rev-vdW-DF2 single point, 2 runs (72 atoms): 67 to 75 s each on 16 vCPUs (AMD EPYC).", "vdW-DF2 relaxation, 2 runs (72 atoms): 130 to 703 s each on 8 vCPUs (AMD EPYC, Intel Xeon).", "vdW-DF2 single point, 2 runs (72 atoms): 118 to 167 s each on 16 vCPUs (Intel Xeon).", "RPBE relaxation, 2 runs (72 atoms): 224 to 235 s each on 8 vCPUs (AMD EPYC, Intel Xeon).", "RPBE single point, 2 runs (72 atoms): 50 to 57 s each on 16 vCPUs (AMD EPYC)."]}